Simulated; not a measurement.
{"formula": "K2As3", "space_group": "Fmmm", "property": "band gap", "method": {"name": "HSE06, without phonons or spin–orbit coupling, but for the values that name the coupling", "program": "dft", "known_error": "In our tests on 27 semiconductors to which it gave under 1 eV, HSE06 missed the measured gap by 0.2 eV on average."}, "notes": ["HSE06's band edges were sought on its k-mesh, at points where the ground state's bands lie at or near their edges, and where its own levels pointed to a narrower gap. So a place that symmetry doesn't fix is usually taken from those bands, and is only rough.", "Coordinates of k are in the reciprocal axes of the conventional cell."], "structure": {"cell": {"a": 8.597, "b": 9.781, "c": 14.655}, "sites": [["K", "8f", 0.25, 0.25, 0.25], ["K", "8h", 0, 0.2457, 0], ["As", "8i", 0, 0, 0.3366], ["As", "16n", 0.2411, 0, 0.4185]], "relaxed_in": "r²SCAN+rVV10", "starting_structure": "a calculated one, made by putting other elements into a structure from the Materials Project or the Crystallography Open Database and relaxing it with the learned potential PET-OMat"}, "values": {"band_gap_eV": 0.83, "gap_type": "indirect, but nearly direct", "valence_top_at": "zone-boundary point k = (0, 1, 0)", "conduction_bottom_at": "near k = (0, 0.67, 0)", "least_direct_gap_eV": 0.84, "least_direct_gap_at": "zone-boundary point k = (0, 1, 0)", "band_gap_with_spin_orbit_eV": 0.82}, "ground_state": {"method": "r²SCAN+rVV10", "program": "dft", "energy_above_hull_meV_per_atom": 0, "band_gap_eV": 0.6, "magnetic_order": "none"}, "notes_on_the_results": {"notes": ["At their nearest, the two edges' k-points lie 0.21 Å⁻¹ apart.", "The gap with spin–orbit coupling is HSE06's, less the 0.01 eV that the coupling takes from the gap in r²SCAN on this structure."]}, "run_times": {"this_property": ["HSE06 single point with band energies (10 atoms, 45 k-points, bands at 8 k-points): 32 s on 16 vCPUs (Intel Xeon).", "r²SCAN single point, 2 runs (10 atoms): 9 s (32 k-points) and 18 s (147 k-points) on 4 vCPUs (Intel Xeon).", "r²SCAN single point with band energies (10 atoms, 75 k-points, bands at 73 k-points): 10 s on 16 vCPUs (Intel Xeon).", "r²SCAN single point with band energies (10 atoms, 75 k-points, bands at 20 k-points): 14 s on 4 vCPUs (Intel Xeon).", "r²SCAN+SOC single point with band energies (10 atoms, 45 k-points, with a search for the band edges over many further k-points): 17 s on 16 vCPUs (Intel Xeon).", "Together these used 18 vCPU-minutes.", "Of these, the runs added for a study of the band edges with spin–orbit coupling (methods run: r²SCAN, r²SCAN+SOC) used 9.9 vCPU-minutes.", "A calculation may also rest on runs that weren't added for it."]}}